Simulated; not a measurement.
{"formula": "VNi2PdPt", "space_group": "P2_1/m", "property": "optical response and colour of a metal", "method": {"name": "r²SCAN", "program": "dft", "known_error": "In our tests on 21 metals, its reflectance near 633 nm missed the measured one by 4 percentage points in the median, but by 19 to 28 in copper, TiN and AuAl₂, and in an earlier test by 38 in VN."}, "notes": ["The spectrum is that of independent particles, without local fields or spin–orbit coupling. The free electrons' damping isn't calculated, but taken as 0.1 eV. The transitions between bands are smeared by 0.1 eV, and their lifetimes, which would smooth peaks and dips, are left out.", "A reflectance is a flat surface's at normal incidence, and the colour is that of its mirror reflection in daylight. They and ε are means over polarisations. The film is free-standing and has that mean ε, and the sunlight is AM1.5G. The sphere is far smaller than the wavelength, and a value for a range is a mean over photon energy.", "The lowest plasmon is taken as the first energy at which ε₁ rises through zero with an ε₂ under 2, or under 5 if that zero is sharp."], "structure": {"cell": {"a": 5.885, "b": 3.68, "c": 5.933, "beta": 91.26}, "sites": [["V", "2e", 0.0625, 0.25, 0.3233], ["Ni", "2e", 0.6614, 0.25, 0.5596], ["Ni", "2e", 0.8623, 0.25, 0.9468], ["Pd", "2e", 0.4427, 0.25, 0.157], ["Pt", "2e", 0.2321, 0.25, 0.7255]], "relaxed_in": "r²SCAN", "starting_structure": "a calculated one from the Alexandria database"}, "values": {"unscreened_plasma_energy_of_free_electrons_eV": 2.92, "least_unscreened_plasma_energy_over_polarisations_eV": 2.22, "polarisation_of_plasmon_and_onset": "in the direction in which the crystal conducts best", "lowest_plasmon_eV": null, "interband_onset_eV": null, "reflectance_percent": {"450 nm": 69, "550 nm": 70, "633 nm": 69, "650 nm": 69}, "permittivity_at_633_nm": {"ε1": -10, "ε2": 42}, "interband_ε2": {"0.5 eV": 132, "0.75 eV": 90, "1 eV": 64, "1.25 eV": 52, "1.5 eV": 49, "2 eV": 40, "3 eV": 16, "5 eV": 6.5}, "plasmonic_quality_−ε1/ε2_at_633_nm": 0.24, "colour_CIELAB": {"L*": 87, "a*": -1, "b*": 1, "C*": 1}, "sunlight_absorbed_by_an_opaque_piece_percent": 30, "daylight_through_a_10_nm_film_percent": 10, "width_of_hyperbolic_range_eV": 0.0, "absorption_of_a_small_sphere_in_water_um2_per_um3": {"400 to 700 nm": 9.3, "700 to 1350 nm": 2.8}, "mean_interband_ε2_from_800_to_2500_nm": 73}, "ground_state": {"method": "r²SCAN", "program": "dft", "energy_above_hull_meV_per_atom": 79, "magnetic_order": "none"}, "notes_on_the_results": {"notes": ["The free electrons' plasma energy is 2.92 eV (3.2 at 43° from c, 3.2 along b and 2.2 at 42° from a). The plasmon is given for light polarised in the direction in which the crystal conducts best. That polarisation's ε₁ first rises through zero at 0.85 eV, but with an ε₂ of 66 that is too damped to count as a plasmon. That polarisation has no plasmon up to 24 eV.", "For light polarised in the direction in which the crystal conducts best, the ε₂ of the transitions between bands is already over 1 at 0.3 eV, the lowest energy that is looked at, so no onset is given.", "The absorption of a small sphere of it in water has no strong, clear peak between 0.5 and 5 eV, but rises to 80 μm² per μm³ by 5 eV. The sphere's plasmon needs ε₁ near −3.5 and a small ε₂.", "From 0.3 eV, the lowest energy that is looked at, to 1.79 eV, ε₁ is negative for one polarisation and positive for another. But to count as hyperbolic it has to be larger in size than ε₂ in both, and no such range is 0.05 eV wide. Within that stretch it comes nearest at 1.00 eV, where ε is −19 + 65i at 18° from c and 14 + 62i at 19° from a."]}, "run_times": {"this_property": ["r²SCAN single point with independent-particle optics (10 atoms, 480 k-points, 240-point k-mesh for the optics, 177 bands, k·p interpolation between the k-points): 71 s on 16 vCPUs (Intel Xeon)."]}}